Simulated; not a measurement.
{"formula": "V14MoAl", "space_group": "P4/mmm", "property": "plasma frequency and Fermi velocity", "method": {"name": "r²SCAN", "program": "The DFT code and BoltzTraP2 26.3.1", "known_error": "In our tests on 28 metals, its plasma frequencies missed the measured ones by 13% in the median and were mostly too high, most of all in the magnets Fe and FeSn, at 1.7 and 2.6 times the measured."}, "notes": ["BoltzTraP2 interpolated the bands from 105 irreducible k-points. The sums over the Fermi surface are at 300 K, without spin–orbit coupling. The plasma frequency is Drude's, unscreened. All electrons are taken to have one mean free path λ, which isn't calculated. Correlations that make electrons heavier are left out.", "These are the figures of the magnetic order that is given, and can change much with that order."], "caution": "The crystal's structure or ground state is in some doubt; see the notes after the results.", "values": {"plasma_frequency_eV": 4.73, "rms_fermi_velocity_1e5_m_per_s": 2.89, "resistivity_times_mean_free_path_1e-16_ohm_m2": 6.67, "lowest_plasma_frequency_eV": 4.67, "highest_plasma_frequency_eV": 4.84, "resistivity_times_mean_free_path_along_best_axis_1e-16_ohm_m2": 6.34, "resistivity_times_mean_free_path_along_worst_axis_1e-16_ohm_m2": 6.85}, "structure": {"cell": {"a": 6.001, "c": 6.008}, "sites": [["V", "1a", 0, 0, 0], ["V", "1c", 0.5, 0.5, 0], ["V", "2e", 0, 0.5, 0.5], ["V", "2f", 0, 0.5, 0], ["V", "8r", 0.2456, 0.2456, 0.2446], ["Mo", "1b", 0, 0, 0.5], ["Al", "1d", 0.5, 0.5, 0.5]], "relaxed_in": "r²SCAN", "starting_structure": "a calculated one from the Alexandria database"}, "ground_state": {"method": "r²SCAN", "program": "dft", "energy_above_hull_meV_per_atom": 45, "magnetic_order": "antiferromagnetic", "kind_of_order_is_decided_in_this_method": false}, "notes_on_the_results": {"notes": ["The plasma frequency is 4.67 eV in the ab plane and 4.84 along c, with a root mean square of 4.73. On their own k-mesh, these sums have 1.38 states per eV and atom at the Fermi level.", "The resistivity times λ is 6.85 × 10⁻¹⁶ Ω m² in the ab plane and 6.34 along c, with a harmonic mean of 6.67.", "The remaining notes are on the crystal's structure and ground state.", "Another structure of this formula, one built by analogy with a form of V₁₄WAl, in space group Cmmm, lies 11 meV per atom below the crystal.", "The magnetic order is undecided, since the lowest states are too close to rank with confidence. DFT often gives a metal weak moments that the real one lacks, so this one's may not be real."]}, "run_times": {"this_property": ["r²SCAN single point with band energies, 3 runs (16 atoms, 972 k-points, spin-polarised): from 59 s (bands at 45 k-points) to 2.7 min (bands at 320 k-points) on 16 vCPUs (AMD EPYC), summing to 4.9 min.", "BoltzTraP2, band interpolation and Boltzmann transport, 2 runs (16 atoms, 30 bands): 10 s (45 irreducible k-points) and 10 s (105 irreducible k-points) on 4 vCPUs (AMD EPYC).", "Together these used 80 vCPU-minutes."]}}